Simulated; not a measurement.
{"formula": "YCoO3", "space_group": "Pnma", "property": "point defect", "of": {"defect": "interstitial Y"}, "method": {"name": "r²SCAN supercell at one k-point, searched from several starting structures in PBEsol, corrected for its size, and set against HSE06's band edges", "program": "VASP 6.6.1, with our DFT code for the band edges and the permittivity, and pydefect 0.10.1 for the correction"}, "notes": ["Charges from +3 to +1 were calculated, in a supercell of 80 atoms whose images lie 10.3 Å apart. There, at one mean-value k-point, away from Γ, VASP relaxed six defect structures with PBEsol, and then, with r²SCAN, the best at each charge that the defect held. A relaxation stops, often at its first step in the second functional, once it is predicted to gain under 4 meV more in the first or 8 meV in the second, and that gain is counted. One that runs out of steps may have up to 50 meV left. The size correction (after Kumagai and Oba) uses a static permittivity of 16.7 to 17.5 by axis.", "This method has missed carriers that trap themselves on low-spin Co in its oxides, so it may miss one on Co here, and a level near a band edge may in truth be deeper.", "The remaining notes are on the crystal's structure and ground state.", "A real form can lie above another if it is made at high pressure or temperature. DFT can also misrank two forms, as r²SCAN puts rutile above anatase, and hcp Co above bcc."], "caution": "Some of these results are doubtful; see the notes after them.", "values": {"host_band_gap_eV": 3.17, "stable_charges": [3, 2], "further_charges_may_be_stable": true, "transition_levels": [{"charges": "+3/+2", "above_valence_band_eV": null, "below_conduction_band_eV": null}], "formation_energy_with_fermi_level_at_valence_band_top_eV": {"+3": 3.67, "+2": null}, "formation_energy_with_fermi_level_in_mid_gap_eV": 8.43, "growth_for_these_energies": {"chemical_potentials_from_elements_at_0_K_eV": {"Y": -8.05}, "in_equilibrium_with": ["solid Y₂O₃ from the Materials Project", "solid Co₃O₄ from the Materials Project"]}, "unpaired_electrons": {"+3": 0, "+2": 1}}, "structure": {"cell": {"a": 5.413, "b": 7.358, "c": 5.131}, "sites": [["Y", "4c", 0.0697, 0.25, 0.4816], ["Co", "4a", 0, 0, 0], ["O", "4c", 0.4739, 0.25, 0.5968], ["O", "8d", 0.2, 0.5488, 0.6945]], "relaxed_in": "r²SCAN", "starting_structure": "a calculated one from the Materials Project"}, "ground_state": {"method": "r²SCAN", "program": "our DFT code", "energy_above_hull_meV_per_atom": 14, "magnetic_order": "none"}, "notes_on_the_results": {"notes": ["Aligned by the mean electrostatic potential, HSE06's valence-band top lies 1.65 eV below r²SCAN's, and its conduction-band bottom 0.54 eV above r²SCAN's, whose gap is 0.98 eV with the supercell's settings. Unless it is said below, a deep level stays put while those edges move, so its depth changes by that edge's shift.", "It isn't known whether the defect can turn negative. At a charge of +2 the electron has a wide orbital made of the band's own states, so that electron's energy is counted from the conduction-band bottom, and moves with it from r²SCAN to HSE06.", "At a charge of +3, it has 6 O at 2.07 to 2.29 Å and 1 Y at 2.49 Å, and one Y atom has moved 0.9 Å away from it. At a charge of +2, with one unpaired electron and 45% of the atoms' spin on three Co, it has 6 O at 2.07 to 2.30 Å and 1 Y at 2.50 Å, and one Y atom has moved 0.9 Å away from it.", "By these energies the crystal can't form from O₂ at 1000 K and 1 bar (−1.10 eV for O), so the growth that needs the least of that gas is taken, whether or not it is the best. From its element at 0 K, whatever else that would form, it costs 8.05 eV less.", "The following capture's numbers are only for information, and aren't settled, since the energy of one of its two charges isn't. At a charge of +2 the defect can capture a hole from the valence-band top, which frees 2.46 eV. The atoms then move, by 0.7 amu^½ Å in mass-weighted distance, and give 0.21 eV to phonons, so the emission peaks at 2.25 eV. Of that relaxation, 0.13 eV is the correction for the cell's size, mostly for the ions' polarisation beyond it. The motion and its forces are only those within the cell. They relax too little within the cell for the phonons' energy to be told from noise, but by a classical estimate the band is 0.24 eV wide at half its height at 300 K. As it came, that energy is 59 meV, for a Huang–Rhys factor of 3.5, which is only for information. The two states' parabolas cross 6.1 eV up, which is the classical barrier to capture without light. Any error in HSE06's gap passes into these energies.", "At a charge of +2 no state was found that holds the electron tightly, but it may well trap itself on Co, so that charge's energy and levels aren't settled. At a charge of +1 no state was found that holds the electron tightly, but it may well trap itself on Co, so that charge's energy and levels aren't settled. At a charge of 0 no state was found that holds the electron tightly, but it may well trap itself on Co, so that charge's energy and levels aren't settled. Whether a charge more negative than +2 is stable isn't known, since that turns on an energy that this method can't give.", "These numbers aren't settled, and are only for information. With the Fermi level at the valence-band top, the formation energy came out at 6.13 eV at a charge of +2, 9.05 eV or less at +1 and 12.14 eV or less at 0. A bound isn't a run's energy, but that of the next charge with a weakly bound carrier added. Counted from the valence-band top, the runs put the level (+3/+2) at 2.46 eV.", "The size correction reaches 1.6 eV, so the energy at a charge of +3 is less sure. Each charge's spin was chosen at a k-point that splits degenerate levels, and in PBEsol unless another came close there, so a higher one may be the true one. Only its likeliest places were calculated, so a lower one may have been missed. Only the nearest neighbours are listed, so longer bonds may be left out. The host's Co may turn high-spin beside a defect, which wasn't sought, so lower states may have been missed. Where Y has a partly filled d shell, its levels are less sure, since r²SCAN misplaces such a shell. HSE06 may make the gap of a non-magnetic compound of Co far too wide, as it does pyrite's by over 1 eV, so levels may lie nearer one edge or both than is given. The edges' error also passes into the formation energies of charged states, and of those with a shallow or localised carrier.", "The remaining notes are on the crystal's structure and ground state.", "The crystal lies 14 meV per atom above another structure of this formula, one from our own calculations in space group P2_1/m.", "At its size, the gap in r²SCAN is typically 20 to 40% too narrow, by our tests, and can be under half the real one."], "on_the_method": {"known_error": "This sort of defect wasn't checked systematically, but donors' levels deeper than 0.1 eV were 0.4 eV from measured ones on average, and anion vacancies' 0.6 eV; formation energies were 0.5 eV off for Schottky and Frenkel pairs, nearly all in halides, and a like calculation of neutral oxygen vacancies was 0.8 eV off."}}, "run_times": {"this_property": ["Our DFT code, r²SCAN single point, 2 runs (20 atoms): 9 s (54 k-points) and 15 s (200 k-points) on 4 vCPUs (AMD EPYC).", "Our DFT code, HSE06 single point with band energies (20 atoms, 90 k-points, bands at 4 k-points): 3.4 min on 16 vCPUs (AMD EPYC).", "Our DFT code, r²SCAN single point with band energies (20 atoms, 96 k-points, bands at 4 k-points): 21 s on 4 vCPUs (AMD EPYC).", "Our DFT code, r²SCAN DFPT Γ-point phonons, permittivity and Born charges with their ground state (20 atoms, 120 k-points, further k-points of its own for the field's response): 3.2 min on 16 vCPUs (AMD EPYC).", "pydefect, finite-size charge corrections, 13 runs: 2 to 4 s each on 4 vCPUs (Intel Xeon), summing to 32 s.", "Its runs, timed or not, include those on the perfect crystal, and any on an element, but not those behind its hull of competing phases."]}}